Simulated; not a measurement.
{"formula": "HfIrAu", "space_group": "I4mm", "property": "plasma frequency and Fermi velocity", "method": {"name": "r²SCAN", "program": "The DFT code and BoltzTraP2 26.3.1", "known_error": "In our tests on 28 metals, its plasma frequencies missed the measured ones by 13% in the median and were mostly too high, most of all in the magnets Fe and FeSn, at 1.7 and 2.6 times the measured."}, "notes": ["BoltzTraP2 interpolated the bands from 338 irreducible k-points. The sums over the Fermi surface are at 300 K, without spin–orbit coupling. The plasma frequency is Drude's, unscreened. All electrons are taken to have one mean free path λ, which isn't calculated. Correlations that make electrons heavier are left out."], "values": {"plasma_frequency_eV": 2.6, "rms_fermi_velocity_1e5_m_per_s": 3.14, "resistivity_times_mean_free_path_1e-16_ohm_m2": 24.8, "lowest_plasma_frequency_eV": 2.13, "highest_plasma_frequency_eV": 2.81, "resistivity_times_mean_free_path_along_best_axis_1e-16_ohm_m2": 21.7, "resistivity_times_mean_free_path_along_worst_axis_1e-16_ohm_m2": 35.0}, "structure": {"cell": {"a": 3.429, "c": 8.913}, "sites": [["Hf", "2a", 0, 0, 0], ["Ir", "2a", 0, 0, 0.3561], ["Au", "2a", 0, 0, 0.6753]], "relaxed_in": "r²SCAN", "starting_structure": "a calculated one from the Alexandria database"}, "ground_state": {"method": "r²SCAN", "program": "dft", "energy_above_hull_meV_per_atom": 99, "magnetic_order": "none"}, "notes_on_the_results": {"notes": ["The plasma frequency is 2.81 eV in the ab plane and 2.13 along c, with a root mean square of 2.60. On their own k-mesh, these sums have 0.46 states per eV and atom at the Fermi level.", "The resistivity times λ is 21.7 × 10⁻¹⁶ Ω m² in the ab plane and 35.0 along c, with a harmonic mean of 24.8."]}, "run_times": {"this_property": ["r²SCAN single point with band energies, 3 runs (3 atoms, 864 k-points): from 12 s (bands at 153 k-points) to 16 s (bands at 320 k-points) on 4 vCPUs (AMD EPYC), summing to 44 s.", "BoltzTraP2, band interpolation and Boltzmann transport, 2 runs (3 atoms, 2 bands): 5 s (338 irreducible k-points) and 6 s (153 irreducible k-points) on 4 vCPUs (Intel Xeon).", "Together these used 3.7 vCPU-minutes."]}}